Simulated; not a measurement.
{"formula": "La2FeSn2", "space_group": "C2/m", "property": "Bader charges", "method": {"name": "r²SCAN, with Bader's analysis of the density", "program": "our DFT code", "known_error": "In our tests on over 100 crystals, our DFT code's and VASP's mean charges of an element differed by 0.01 e in the median, and by about 0.3 e at most, in perchlorates, where our DFT code's match a calculation with all the electrons."}, "notes": ["Sites are numbered by element in the order of the structure's list, and are given only where an element's atoms differ by 0.05 e or more.", "A Bader charge is not an oxidation state: in a salt it's usually smaller, and in an alloy it also counts how the atoms share the space.", "Our own script averages the atoms' charges, and gives any maximum of the density on a bond between two like atoms of a non-metal or metalloid to those atoms.", "Electrons between the atoms, as in an electride, count as an atom's unless the density has a maximum there.", "The values leave out spin–orbit coupling.", "The remaining notes are on the crystal's structure and ground state.", "r²SCAN puts the magnetic metals Cr, Fe and Co too low in energy beside many of their compounds, so one that has been made can seem unstable, most of all where that element is among its competing phases.", "r²SCAN can give a metal moments that are too large, or that the real one lacks, and can choose the wrong order."], "caution": "The crystal's structure or ground state is in some doubt; see the notes after the results.", "values": {"mean_charges_e": {"La": 1.31, "Fe": -0.16, "Sn": -1.23}, "charges_of_unlike_sites_e": {"La1": 1.35, "La2": 1.26, "Sn1": -1.02, "Sn2": -1.44}, "mean_basin_volumes_Å3": {"La": 26.1, "Fe": 19.3, "Sn": 33.7}}, "structure": {"cell": {"a": 11.818, "b": 4.696, "c": 11.425, "beta": 118.77}, "sites": [["La", "4i", 0.0022, 0, 0.1684], ["La", "4i", 0.1865, 0, 0.6024], ["Fe", "4i", 0.2796, 0, 0.1333], ["Sn", "4i", 0.3424, 0, 0.9311], ["Sn", "4i", 0.4915, 0, 0.6293]], "relaxed_in": "r²SCAN", "starting_structure": "a guess, made by putting other elements into a structure that a learned potential had relaxed, and scaling its cell"}, "ground_state": {"method": "r²SCAN", "program": "our DFT code", "energy_above_hull_meV_per_atom": 146, "magnetic_order": "antiferromagnetic"}, "notes_on_the_results": {"notes": ["The remaining notes are on the crystal's structure and ground state.", "Against the structure on which the magnetic orders were first compared, the lowest one's relaxation strains the crystal by up to 1.1% and shifts atoms by up to 0.09 Å."]}, "run_times": {"this_property": ["Our DFT code, r²SCAN single point with Bader charges (20 atoms, 256 k-points, spin-polarised): 2.1 min on 16 vCPUs (AMD EPYC)."]}}